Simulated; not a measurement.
{"formula": "FeV2O4", "space_group": "Fd-3m", "property": "the elastic constants, and the bulk, shear and Young's moduli", "method": {"name": "small strains, starting from the crystal as relaxed in PBE", "program": "our DFT code", "run_in": "PBE", "as_run": ["Our DFT code strained the relaxed crystal, in PBE."], "in_general": "The cell is strained slightly along each independent direction, its atoms are relaxed, and the elastic constants are read from the stresses, in the ground state's own method and magnetic order. The moduli are Hill's means for a dense polycrystal at 0 K. They say how a perfect crystal gives at first, and nothing of when it yields or breaks. Our DFT code, VASP or ABINIT gives the forces and stresses, and our own scripts fit the constants to them. Outside our DFT code they also relax the atoms, and they correct VASP's stress for its cutoff.", "caveats": ["The ground state's runs didn't search the filling of the open d or f shell, so a state of lower energy, perhaps with a gap, may have been missed."]}, "notes": ["Our DFT code strained the relaxed crystal, in PBE."], "values": {"bulk_modulus_in_GPa": 183, "shear_modulus_in_GPa": 43, "Young's_modulus_in_GPa": 119}, "structure": {"origin_choice": 2, "cell": {"a": 8.41}, "sites": [["Fe", "8a", 0.125, 0.125, 0.125], ["V", "16d", 0.5, 0.5, 0.5], ["O", "32e", 0.2588, 0.2588, 0.2588]], "relaxed_in": "PBE", "starting_structure": "a measured one from the Crystallography Open Database"}, "notes_on_the_results": {"notes": ["Elastic constants in GPa (atoms relaxed under strains of about 2%): C₁₁ = 227, C₁₂ = 161, C₄₄ = 51.1.", "A polycrystal, by Hill's mean: bulk modulus 183 GPa, shear modulus 42.8 GPa, Young's modulus 119 GPa, Poisson's ratio 0.39."]}, "run_times": {"this_calculation": ["Our DFT code, PBE relaxation in a fixed cell for the elastic constants, 3 runs (14 atoms, 12×12×12 k-mesh, spin-polarised): from 18 s (1 step) to 4.4 min (5 steps) on 16 vCPUs, summing to 8.6 min."]}}